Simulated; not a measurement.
{"formula": "Ag2InGaSe4", "space_group": "I-4", "property": "point defect", "of": {"defect": "Mn on Ga's site"}, "method": {"name": "r²SCAN+rVV10 supercell at one k-point, searched from several starting structures in PBEsol, corrected for its size, and set against HSE06's band edges", "program": "VASP 6.6.1, with our DFT code for the band edges and the permittivity, and pydefect 0.10.1 for the correction", "known_error": "Twenty-nine levels of Ti to Cu, nearly all in tetrahedral semiconductors, were 0.2 eV from measured ones on average, but both in gaps of over 3.5 eV were 0.8 too high; formation energies were 0.5 eV off for Schottky and Frenkel pairs, nearly all in halides, and a like calculation of neutral oxygen vacancies was 0.8 eV off."}, "notes": ["Charges from +4 to −4 were calculated, in a supercell of 48 atoms whose images lie 11.1 Å apart. There, at one mean-value k-point, away from Γ, VASP relaxed 47 defect structures with PBEsol, and then, with r²SCAN+rVV10, the best at each charge that the defect held. A relaxation stops, often at its first step in the second functional, once it is predicted to gain under 4 meV more in the first or 8 meV in the second, and that gain is counted. One that runs out of steps may have up to 50 meV left. The size correction (after Kumagai and Oba) uses a static permittivity of 10.7 to 11.0 by axis.", "Where Mn has a partly filled d or f shell, its levels are less sure, since r²SCAN misplaces such a shell.", "Only the nearest neighbours are listed, so longer bonds may be left out.", "The remaining notes are on the crystal's structure and ground state.", "r²SCAN+rVV10 puts Cu's and Ag's filled d levels too high, so such a compound's gap is typically 0.6 to 1.1 eV too narrow, and can close."], "caution": "Some of these results are doubtful; see the notes after them.", "structure": {"cell": {"a": 6.048, "c": 11.377}, "sites": [["Ag", "2a", 0, 0, 0], ["Ag", "2c", 0, 0.5, 0.25], ["In", "2b", 0, 0, 0.5], ["Ga", "2d", 0, 0.5, 0.75], ["Se", "8g", 0.2316, 0.2643, 0.6312]], "relaxed_in": "r²SCAN+rVV10", "starting_structure": "a calculated one from the Materials Project"}, "values": {"host_band_gap_eV": 1.18, "stable_charges": [0, -1], "further_charges_may_be_stable": true, "transition_levels": [{"charges": "0/-1", "above_valence_band_eV": 0.57, "below_conduction_band_eV": 0.62}], "formation_energy_with_fermi_level_at_valence_band_top_eV": {"0": 0.56, "-1": 1.13}, "formation_energy_with_fermi_level_in_mid_gap_eV": 0.54, "growth_for_these_energies": {"favours_the_defect": "most", "chemical_potentials_from_elements_at_0_K_eV": {"Mn": -1.67, "Ga": -1.58}, "in_equilibrium_with": ["solid AgGaSe₂ from the Materials Project", "solid MnSe from the Materials Project", "solid MnSe₂ (structure by analogy)", "solid Ag₉GaSe₆ from the Materials Project"]}, "unpaired_electrons": {"0": 4, "-1": 5}, "capture_of_a_carrier": {"charge_before": 0, "captures": "electron", "zero_phonon_line_eV": 0.62, "relaxation_energy_eV": 0.12, "mean_phonon_energy_meV": null, "huang_rhys_factor": null, "classical_barrier_to_nonradiative_capture_eV": null, "emission_peak_if_radiative_eV": 0.5, "emission_width_at_300_K_eV": 0.18}}, "ground_state": {"method": "r²SCAN+rVV10", "program": "our DFT code", "energy_above_hull_meV_per_atom": 1, "magnetic_order": "none"}, "notes_on_the_results": {"notes": ["Aligned by the mean electrostatic potential, HSE06's valence-band top lies 0.35 eV below r²SCAN+rVV10's, and its conduction-band bottom 0.25 eV above r²SCAN+rVV10's, whose gap is 0.58 eV with the supercell's settings. Unless it is said below, a deep level stays put while those edges move, so its depth changes by that edge's shift.", "At a charge of +1, with three unpaired electrons and 79% of the atoms' spin on one Mn, it has 4 Se at 2.42 Å, where Ga had 4 Se at 2.41 Å. At a charge of 0, with four unpaired electrons and 90% of the atoms' spin on one Mn, it has 4 Se at 2.45 Å, where Ga had 4 Se at 2.41 Å. At a charge of −1, with five unpaired electrons and 95% of the atoms' spin on one Mn, it has 4 Se at 2.49 Å, where Ga had 4 Se at 2.41 Å.", "At a charge of 0 the defect can capture an electron from the conduction-band bottom, which frees 0.62 eV. The atoms then move, by 2.0 amu^½ Å in mass-weighted distance, and give 0.12 eV to phonons, so the emission peaks at 0.50 eV. Of that relaxation, 0.05 eV is the correction for the cell's size, mostly for the ions' polarisation beyond it. The motion and its forces are only those within the cell. They relax too little within the cell for the phonons' energy to be told from noise, but by a classical estimate the band is 0.18 eV wide at half its height at 300 K. As it came, that energy is 21 meV, for a Huang–Rhys factor of 5.7, which is only for information. The two states' parabolas cross 0.53 eV up, which is the classical barrier to capture without light. Any error in HSE06's gap passes into these energies. This isn't the light of a transition within Mn's own d or f shells, which wasn't calculated. With so little relaxation the barrier can't be told from noise either. In our tests in GaN, this method's emission peaks were 0.15 to 0.9 eV too low.", "The energy at a charge of +1 turns on whether one of its orbitals shifts with a band edge from r²SCAN to HSE06, so neither that nor its levels are settled. Whether a charge more positive than 0 is stable isn't known, since that turns on an energy that this method can't give.", "These numbers aren't settled, and are only for information. With the Fermi level at the valence-band top, the formation energy came out at 3.75 eV at a charge of +4, 1.16 eV at +2 and 0.33 eV at +1. Counted from the valence-band top, the runs put the level (+1/0) at 0.24 eV.", "With the Fermi level at the valence-band top, the formation energy is 11.23 eV at a charge of −4. By these runs that charge is never stable, and in a larger cell the defect may not keep it.", "Elemental Mn is taken as antiferromagnetic, body-centred cubic δ-Mn. That came out below α-Mn, the real form at room temperature, in the collinear magnetic orders that we calculated. With the Fermi level less than 0.06 eV below the conduction-band bottom its energy is below zero, so it would form until it had pushed the Fermi level back."]}, "run_times": {"this_property": ["Our DFT code, r²SCAN single point, 2 runs (8 atoms): 7 s (4×4×4 k-mesh) and 19 s (200 k-points) on 4 vCPUs (AMD EPYC).", "Our DFT code, r²SCAN single point with band energies, 2 runs (8 atoms, 5×5×5 k-mesh): 12 s (bands at 3 k-points) and 23 s (bands at 97 k-points) on 4 vCPUs (AMD EPYC).", "Our DFT code, HSE06 single point (8 atoms, 75 k-points): 30 s on 16 vCPUs (AMD EPYC).", "Our DFT code, r²SCAN single point with band energies (8 atoms, 5×5×5 k-mesh, bands at 4 k-points): 10 s on 4 vCPUs (AMD EPYC).", "Our DFT code, r²SCAN DFPT Γ-point phonons, permittivity and Born charges with their ground state (8 atoms, 200 k-points, further k-points of its own for the field's response): 5.1 min on 4 vCPUs (Intel Xeon 6975P-C).", "pydefect, finite-size charge corrections, 55 runs: 1 to 3 s each on 4 vCPUs, summing to 1.9 min.", "Its runs, timed or not, include those on the perfect crystal, and any on an element, but not those behind its hull of competing phases."]}}